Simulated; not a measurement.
{"formula": "Sc2MnB6", "space_group": "Pbam", "property": "relaxed structure and formation energy", "method": {"name": "r²SCAN", "program": "dft", "known_error": "On magnetic metals in our tests, it missed measured formation enthalpies by 0.08 eV per atom and volumes by 2% on average. Its competing phases and elements may have used any of our builds. Put on one zero, their energies agreed within 0.13 meV per atom in nine of ten, but about one magnetic run in fifty ended in another state."}, "notes": ["A learned potential took the relaxation's first steps, and DFT finished it. No distortion of lower symmetry was looked for, except any that an order of spins or orbitals brings, so the crystal may be unstable against one.", "The hull is built from a list of measured and predicted phases of these elements, in the same method. Most of those were relaxed by a learned potential and then loosely by DFT, which in a few left the potential's cell as it was.", "In our tests the cohesive energies of 22 transition metals missed by 0.4 eV per atom on average, and a compound carries its elements' errors in proportion.", "The states at the Fermi level are averaged over about 0.1 eV.", "A label such as Sc1 counts that element's sites, in the structure's order.", "The formation energy is relative to hcp Sc (ferromagnetic in r²SCAN, unlike the real metal; the moments lower that metal by about 40 meV per Sc atom), antiferromagnetic δ-Mn (lower in r²SCAN than its usual form) and α-rhombohedral B.", "Our list of phases has no other structure of this formula, so none was compared.", "r²SCAN can give a metal moments that are too large, or that the real one lacks, and can choose the wrong order."], "values": {"formation_energy_eV_per_atom": -0.796, "energy_above_hull_meV_per_atom": 0, "cohesive_energy_eV_per_atom": 6.18, "band_gap_eV": 0.0, "states_at_fermi_level_per_eV_per_atom": 0.14, "unenhanced_sommerfeld_coefficient_mJ_per_K2_per_mol_of_atoms": 0.32, "density_g_per_cm3": 4.24, "volume_Å3_per_atom": 9.13, "magnetic_order": "antiferromagnetic", "kind_of_order_is_decided_in_this_method": true, "net_moment_μB_per_formula_unit": 0.0, "dimensions_of_bonding": 3, "is_polar": false, "nearest_neighbours_Å": {"B–B": 1.7, "Mn–B": 2.21, "Sc–B": 2.43}, "neighbours": {"Sc1": "12 B at 2.43 to 2.46 Å, 2 Mn at 2.75 Å and 6 Sc at 3.04 to 3.38 Å", "Sc2": "14 B at 2.55 to 2.66 Å, 3 Mn (1 at 2.98, 1 at 3.02 and 1 at 3.06 Å) and 5 Sc (3 at 3.33, 1 at 3.36 and 1 at 3.38 Å)", "Mn": "10 B at 2.21 to 2.26 Å and 5 Sc at 2.75 to 3.06 Å", "B1, B2, B4 and B5": "3 B at 1.70 to 1.79 Å, 2 Mn at 2.21 to 2.26 Å and 4 Sc at 2.43 to 2.66 Å", "B3": "3 B (1 at 1.75, 1 at 1.77 and 1 at 1.91 Å) and 6 Sc (4 at 2.45 and 2 at 2.62 Å)", "B6": "3 B (1 at 1.76, 1 at 1.77 and 1 at 1.79 Å), 2 Mn at 2.24 Å and 4 Sc (2 at 2.45 and 2 at 2.55 Å)"}, "shortest_distances_of_other_pairs_Å": {"Mn–Mn": 3.33}, "lowest_mixture_of_other_formulas": [{"formula": "ScMnB4", "space_group": "Pbam", "share_of_atoms": 0.667, "formation_energy_eV_per_atom": -0.71, "structure_is_by_analogy": true}, {"formula": "ScB2", "space_group": "P6/mmm", "share_of_atoms": 0.333, "formation_energy_eV_per_atom": -0.903, "structure_is_from": "the Materials Project"}], "energy_above_that_mixture_meV_per_atom": -22}, "structure": {"cell": {"a": 8.847, "b": 11.154, "c": 3.33}, "sites": [["Sc", "4g", 0.0567, 0.1285, 0], ["Sc", "4g", 0.1803, 0.4148, 0], ["Mn", "4g", 0.1394, 0.6802, 0], ["B", "4h", 0.02, 0.288, 0.5], ["B", "4h", 0.0529, 0.5656, 0.5], ["B", "4h", 0.102, 0.972, 0.5], ["B", "4h", 0.1306, 0.8169, 0.5], ["B", "4h", 0.2064, 0.2362, 0.5], ["B", "4h", 0.2494, 0.0793, 0.5]], "relaxed_in": "r²SCAN", "before_relaxation": {"source": "a calculated one from the Open Quantum Materials Database", "space_group": "Pbam", "cell": {"a": 8.824, "b": 11.123, "c": 3.334}, "sites": [["Sc", "4g", 0.0572, 0.1302, 0], ["Sc", "4g", 0.178, 0.4147, 0], ["Mn", "4g", 0.1396, 0.6803, 0], ["B", "4h", 0.0192, 0.2885, 0.5], ["B", "4h", 0.0535, 0.5658, 0.5], ["B", "4h", 0.1003, 0.9725, 0.5], ["B", "4h", 0.1305, 0.8167, 0.5], ["B", "4h", 0.2067, 0.2362, 0.5], ["B", "4h", 0.2494, 0.0799, 0.5]]}}, "notes_on_the_results": {"notes": ["The relaxed crystal is itself among the listed phases, one from OQMD.", "It has no gap, as the valence and conduction bands overlap, by at least 0.40 eV."]}, "run_times": {"relaxation_and_ground_state": ["The learned potential PET-OMat, first guess at the structure, which DFT may not use (36 atoms): 10 s on 4 vCPUs (Intel Xeon).", "r²SCAN single point (36 atoms, 32 k-points, spin-polarised): 41 s on 4 vCPUs (AMD EPYC).", "r²SCAN single point, 25 runs: from 8 s (36 atoms, 96 k-points, light settings) to 56 s (36 atoms, 264 k-points, spin-polarised) on 16 vCPUs (AMD EPYC), summing to 12 min.", "r²SCAN relaxation, 5 runs (spin-polarised): from 37 s (36 atoms, 144 k-points, 6 steps) to 68 s (72 atoms, 72 k-points, 5 steps) on 16 vCPUs (AMD EPYC), summing to 4.5 min.", "r²SCAN single point with band energies, 3 runs (36 atoms, 264 k-points, spin-polarised): from 72 s (bands at 47 k-points) to 1.9 min (bands at 156 k-points) on 16 vCPUs (AMD EPYC), summing to 4.5 min.", "Together these used 5.7 vCPU-hours."]}}